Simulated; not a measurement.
{"formula": "FePt5As", "space_group": "P4/mmm", "property": "altermagnetism and spin splitting", "method": {"name": "r²SCAN", "program": "dft", "known_error": "Its classing of a given order agreed with a second analysis for all 137 antiferromagnets in our tests, so it is as sure as the calculated order and structure."}, "notes": ["In the calculated order, spins are opposed in half of the Fe–Fe pairs at 3.93 Å and in all at 5.56 Å. The real crystal's pattern can be another.", "The values leave out spin–orbit coupling.", "The remaining notes are on the crystal's structure and ground state.", "r²SCAN puts the magnetic metals Cr, Fe and Co too low in energy beside many of their compounds, so one that has been made can seem unstable, most of all where that element is among its competing phases.", "r²SCAN can give a metal moments that are too large, or that the real one lacks, and can choose the wrong order."], "values": {"is_altermagnet": false, "largest_spin_moment_within_a_sphere_μB": 3.69}, "structure": {"cell": {"a": 3.933, "c": 7.073}, "sites": [["Fe", "1a", 0, 0, 0], ["Pt", "1c", 0.5, 0.5, 0], ["Pt", "4i", 0, 0.5, 0.2728], ["As", "1d", 0.5, 0.5, 0.5]], "relaxed_in": "r²SCAN", "starting_structure": "a calculated one, made by putting other elements into a structure from the Materials Project or the Crystallography Open Database and relaxing it with the learned potential PET-OMat"}, "ground_state": {"method": "r²SCAN", "program": "dft", "energy_above_hull_meV_per_atom": 18, "magnetic_order": "antiferromagnetic"}, "notes_on_the_results": {"notes": ["It isn't an altermagnet, since a translation takes one spin's atoms to the other's, which makes the two spins' bands the same at every k-point. None of the orders that were searched is one."]}}